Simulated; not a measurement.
{"formula": "Ba2In2Se5", "space_group": "Pbca", "property": "relaxed structure and ground state", "method": {"name": "rev-vdW-DF2", "program": "VASP 6.6.1", "in_general": "The crystal is relaxed with density functional theory in VASP, a plane-wave PAW code, using rev-vdW-DF2, a nonlocal van der Waals functional, with spin. DFT starts from a learned potential's guess (PET-MAD or PET-OMat) where that lies near the starting structure, and from the starting structure too where the guess goes far. A few collinear magnetic orders are tried wherever a moment survives, and the relaxation keeps the starting symmetry unless such an order lowers it. All this is at 0 K, for perfectly ordered crystals, without zero-point energy, spin–orbit coupling or a Hubbard U. VASP gives the energies, forces and stresses, and our own optimiser moves the atoms and the cell, with the stress corrected for the finite cutoff."}, "values": {"volume_Å3_per_atom": 30.79, "density_g_per_cm3": 5.39, "formation_energy_eV_per_atom": -1.29, "band_gap_eV": 1.29, "least_direct_gap_eV": 1.29, "magnetic_order": "none"}, "structure": {"cell": {"a": 12.292, "b": 13.672, "c": 13.193}, "sites": [["Ba", "8c", 0.0057, 0.1911, 0.0316], ["Ba", "8c", 0.2493, 0.6893, 0.7459], ["In", "8c", 0.0602, 0.5528, 0.1913], ["In", "8c", 0.2309, 0.0281, 0.4654], ["Se", "8c", 0.0017, 0.7302, 0.2155], ["Se", "8c", 0.0686, 0.5755, 0.8954], ["Se", "8c", 0.0863, 0.0263, 0.8749], ["Se", "8c", 0.2299, 0.0436, 0.1482], ["Se", "8c", 0.2433, 0.2148, 0.4891]], "relaxed_in": "rev-vdW-DF2", "starting_structure": "a measured one from the Crystallography Open Database", "before_relaxation": {"space_group": "Pbca", "cell": {"a": 12.225, "b": 13.657, "c": 13.182}, "sites": [["Ba", "8c", 0.0049, 0.1926, 0.0299], ["Ba", "8c", 0.2496, 0.6904, 0.744], ["In", "8c", 0.0602, 0.5511, 0.1957], ["In", "8c", 0.2281, 0.0267, 0.4651], ["Se", "8c", 0.0022, 0.7264, 0.2174], ["Se", "8c", 0.0675, 0.5734, 0.8928], ["Se", "8c", 0.0906, 0.0261, 0.876], ["Se", "8c", 0.2334, 0.0431, 0.1449], ["Se", "8c", 0.2403, 0.2113, 0.4874]]}}, "measured": ["Measured at an unlisted temperature: a = 12.225 Å, b = 13.657 Å and c = 13.182 Å (Eisenmann and Hofmann, Zeitschrift für anorganische und allgemeine Chemie 580, 151, 1990; COD 1539701). The relaxed volume is 0.7% larger. In the measured cell, the relaxed fractional coordinates put every atom within 0.07 Å of its measured place."], "notes_on_the_results": {"notes": ["Relaxed Ba₂In₂Se₅: space group Pbca, 72 atoms in the primitive cell, 30.79 Å³ per atom, 5.39 g/cm³", "Neighbours: Ba1 has 8 Se at 3.21 to 3.75 Å. Ba2 has 8 Se at 3.26 to 3.88 Å [1 more Se at 4.61 Å]. In1 and In2 have 4 Se at 2.55 to 2.67 Å [InSe₄, with angles of 93 to 129°]. Se1 and Se5 have 1 In at 2.55 to 2.58 Å and 4 Ba at 3.24 to 3.47 Å. Se2 has 2 In at 2.62 and 2.63 Å (105° apart) and 2 Ba at 3.35 and 3.46 Å. Se3 has 2 In at 2.65 and 2.67 Å (113° apart) and 3 Ba (1 at 3.21, 1 at 3.41 and 1 at 3.46 Å). Se4 has 2 In at 2.64 and 2.65 Å (92° apart) and 3 Ba (1 at 3.44, 1 at 3.75 and 1 at 3.88 Å). The shortest In–In distance is 3.81 Å.", "Formation energy: −1.290 eV per atom, from bcc Ba (space group Im-3m), tetragonal In (space group I4/mmm) and trigonal Se (space group P3_121).", "Magnetism: no moments survive from a start with parallel spins.", "Band gap (rev-vdW-DF2): 1.29 eV, direct, at Γ."]}, "run_times": {"this_calculation": ["The learned potential PET-MAD, first guess at the structure, which DFT may not use (72 atoms): 16 s on 4 vCPUs (Intel Xeon).", "VASP, rev-vdW-DF2 single point, 2 runs (72 atoms): 25 min (2 k-points, spin-polarised, light settings) and 54 min (3×3×3 k-mesh) on 32 vCPUs (Intel Xeon).", "The learned potential PET-OMat, finite-difference Hessian to precondition DFT's relaxation (72 atoms): 18 s on 4 vCPUs (Intel Xeon).", "VASP, rev-vdW-DF2 relaxation (72 atoms, 2 k-points, 4 steps): 61 min on 32 vCPUs (Intel Xeon).", "VASP, rev-vdW-DF2 single point with band energies (72 atoms, 4 k-points, bands at 48 k-points): 4.3 h on 32 vCPUs (AMD EPYC).", "Together these used 211 vCPU-hours."]}}